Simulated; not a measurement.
{"formula": "CuFeBr3Cl", "space_group": "P1", "property": "relaxed structure and formation energy", "method": {"name": "r²SCAN+U+rVV10 (U = 2.5 eV on Fe)", "program": "dft", "known_error": "On oxides and halides with a U in our tests, it missed measured formation enthalpies by 0.03 eV per atom and volumes by 2% on average. Its competing phases and elements may have used any of our builds. Put on one zero, their energies agreed within 0.13 meV per atom in nine of ten, but about one magnetic run in fifty ended in another state."}, "notes": ["A learned potential took the relaxation's first steps, and DFT finished it. No distortion of lower symmetry was looked for, except any that an order of spins or orbitals brings, so the crystal may be unstable against one.", "The hull is built from a list of measured and predicted phases of these elements, in the same method. Most of those were relaxed by a learned potential and then loosely by DFT, which in a few left the potential's cell as it was.", "The energies of the metals with a U, and of O₂, F₂ and Cl₂, each have a shift that is fitted to measured formation enthalpies.", "A label such as Br1 counts that element's sites, in the structure's order.", "The formation energy is relative to fcc Cu, Fe's fitted energy, solid Br₂ and Cl₂'s fitted energy.", "Our list of phases has no other structure of this formula, so none was compared.", "r²SCAN binds monovalent Cu in halides too weakly against divalent Cu and the metal, by 0.3 to 0.5 eV for each Cu atom in our tests against measurement. So it makes the real CuCl, CuBr and CuI unstable, and halides with less Cu too stable.", "Its gap is called direct or indirect in the zone of the magnetic cell, which is twice as large as the crystal's primitive cell and folds its bands.", "In our tests on five chlorides and bromides, the gap in r²SCAN with a U was up to 1.5 eV too narrow.", "r²SCAN+U+rVV10 can choose the wrong magnetic order, or give one to a crystal that really has none."], "structure": {"cell": {"a": 5.509, "b": 5.518, "c": 6.547, "alpha": 114.95, "beta": 114.5, "gamma": 89.82}, "sites": [["Cu", "1a", 0, 0, 0], ["Fe", "1a", 0.7568, 0.242, 0.4866], ["Br", "1a", 0.1343, 0.121, 0.7422], ["Br", "1a", 0.3862, 0.8614, 0.2419], ["Br", "1a", 0.6228, 0.6105, 0.7414], ["Cl", "1a", 0.8712, 0.3559, 0.2438]], "relaxed_in": "r²SCAN+U+rVV10 (U = 2.5 eV on Fe)", "before_relaxation": {"source": "a calculated one from the Open Quantum Materials Database", "space_group": "P1", "cell": {"a": 5.902, "b": 5.948, "c": 6.67, "alpha": 116.3, "beta": 115.17, "gamma": 90.09}, "sites": [["Cu", "1a", 0, 0, 0], ["Fe", "1a", 0.7538, 0.2446, 0.4884], ["Br", "1a", 0.099, 0.1262, 0.7406], ["Br", "1a", 0.3853, 0.8988, 0.2449], ["Br", "1a", 0.6533, 0.6129, 0.7431], ["Cl", "1a", 0.8696, 0.3253, 0.2449]]}}, "values": {"formation_energy_eV_per_atom": -0.643, "energy_above_hull_meV_per_atom": 82, "band_gap_eV": 1.1, "gap_is_direct": false, "least_direct_gap_eV": 1.12, "density_g_per_cm3": 4.08, "volume_Å3_per_atom": 26.77, "magnetic_order": "antiferromagnetic", "kind_of_order_is_decided_in_this_method": true, "net_moment_μB_per_formula_unit": 0.0, "dimensions_of_bonding": 3, "is_polar": true, "nearest_neighbours_Å": {"Fe–Cl": 2.24, "Cu–Cl": 2.28, "Fe–Br": 2.37}, "neighbours": {"Cu": "1 Cl at 2.28 Å and 3 Br (1 at 2.41 and 2 at 2.42 Å) [CuClBr₃ tetrahedron, angles 106 to 114°]", "Fe": "1 Cl at 2.24 Å and 3 Br at 2.37 Å [FeClBr₃ tetrahedron]", "Br1": "1 Fe at 2.37 Å and 1 Cu at 2.41 Å (Fe–Br–Cu 108°)", "Br2": "1 Fe at 2.37 Å and 1 Cu at 2.42 Å (Fe–Br–Cu 107°)", "Br3": "1 Fe at 2.37 Å and 1 Cu at 2.42 Å (Fe–Br–Cu 108°)", "Cl": "1 Fe at 2.24 Å and 1 Cu at 2.28 Å (Fe–Cl–Cu 110°)"}, "shortest_distances_of_other_pairs_Å": {"Cu–Fe": 3.7}, "lowest_mixture_of_other_formulas": [{"formula": "CuBr2", "space_group": "C2/m", "share_of_atoms": 0.5, "formation_energy_eV_per_atom": -0.422, "structure_is_from": "the Materials Project"}, {"formula": "FeBr2", "space_group": "P-3m1", "share_of_atoms": 0.25, "formation_energy_eV_per_atom": -0.838, "structure_is_from": "the Materials Project"}, {"formula": "FeCl2", "space_group": "C2/m", "share_of_atoms": 0.25, "formation_energy_eV_per_atom": -1.217, "structure_is_from": "the Materials Project"}], "energy_above_that_mixture_meV_per_atom": 82}, "notes_on_the_results": {"notes": ["Through its 3 Br and 1 Cl, Cu shares corners with 4 Fe. Through its 3 Br and 1 Cl, Fe shares corners with 4 Cu.", "Occupations of the d shells' natural orbitals, out of 1 for each spin, with U = 2.5 eV on Fe: Fe, majority 1.00 × 5 and minority 0.30, 0.27, 0.25, 0.14, 0.13."]}, "run_times": {"relaxation_and_ground_state": ["The learned potential PET-OMat, first guess at the structure, which DFT may not use (6 atoms): 10 s on 4 vCPUs (AMD EPYC).", "r²SCAN+U+rVV10 single point, 3 runs (6 atoms): from 16 s (72 k-points, spin-polarised) to 28 s (150 k-points, light settings) on 4 vCPUs, summing to 63 s.", "r²SCAN+U+rVV10 single point, 23 runs (spin-polarised): from 8 s (6 atoms, 150 k-points, light settings) to 25 s (12 atoms, 147 k-points) on 16 vCPUs, summing to 5.3 min.", "r²SCAN+U+rVV10 relaxation, 2 runs (6 atoms, spin-polarised): 12 s (150 k-points, 2 steps) and 22 s (5×5×5 k-mesh, 7 steps) on 16 vCPUs (AMD EPYC).", "r²SCAN+U+rVV10 single point with band energies, 3 runs (12 atoms, 147 k-points, spin-polarised): from 34 s (bands at 53 k-points) to 43 s (bands at 108 k-points) on 16 vCPUs, summing to 1.9 min.", "Together these used 2.1 vCPU-hours."]}}